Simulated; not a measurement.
{"formula": "Mg4Pd2Ga3", "space_group": "C2/m", "property": "relaxed structure and formation energy", "method": {"name": "r²SCAN", "program": "dft", "known_error": "On alloys and other crystals with few anions or none in our tests, it missed measured formation enthalpies by 0.05 eV per atom and volumes by 1.5% on average. Its competing phases and elements may have used any of our builds. Put on one zero, their energies agreed within 0.13 meV per atom in nine of ten, but about one magnetic run in fifty ended in another state."}, "notes": ["A learned potential took the relaxation's first steps, and DFT finished it. No distortion of lower symmetry was looked for, except any that an order of spins or orbitals brings, so the crystal may be unstable against one.", "The hull is built from a list of measured and predicted phases of these elements, in the same method. Most of those were relaxed by a learned potential and then loosely by DFT, which in a few left the potential's cell as it was.", "In our tests the cohesive energies of 22 transition metals missed by 0.4 eV per atom on average, and a compound carries its elements' errors in proportion.", "The states at the Fermi level are averaged over about 0.1 eV.", "A label such as Mg1 counts that element's sites, in the structure's order.", "The formation energy is relative to hcp Mg, fcc Pd (ferromagnetic in r²SCAN, unlike the real metal; the moments lower that metal by about 10 meV per Pd atom) and α-Ga.", "Our list of phases has no other structure of this formula, so none was compared."], "values": {"formation_energy_eV_per_atom": -0.444, "energy_above_hull_meV_per_atom": 21, "cohesive_energy_eV_per_atom": 3.06, "band_gap_eV": 0.0, "states_at_fermi_level_per_eV_per_atom": 0.26, "unenhanced_sommerfeld_coefficient_mJ_per_K2_per_mol_of_atoms": 0.62, "density_g_per_cm3": 5.38, "volume_Å3_per_atom": 17.79, "magnetic_order": "none", "dimensions_of_bonding": 3, "is_polar": false, "nearest_neighbours_Å": {"Pd–Ga": 2.61, "Mg–Pd": 2.68}, "neighbours": {"Mg1": "3 Pd (1 at 2.70 and 2 at 3.02 Å), 5 Ga at 2.85 to 2.99 Å and 5 Mg (2 at 3.04, 2 at 3.22 and 1 at 3.32 Å)", "Mg2": "3 Pd (1 at 2.68, 1 at 2.72 and 1 at 2.84 Å), 4 Ga (2 at 2.74 and 2 at 3.10 Å) and 4 Mg (1 at 2.96, 2 at 3.04 and 1 at 3.32 Å)", "Pd": "4 Ga (2 at 2.61 and 2 at 2.62 Å), 6 Mg at 2.68 to 3.02 Å and 1 Pd at 3.00 Å", "Ga1": "4 Pd at 2.62 Å, 2 Ga at 2.88 Å and 6 Mg (2 at 2.97 and 4 at 3.10 Å)", "Ga2": "2 Pd at 2.61 Å, 6 Mg at 2.74 to 2.99 Å and 1 Ga at 2.88 Å"}, "lowest_mixture_of_other_formulas": [{"formula": "Mg2PdGa", "space_group": "P6_3/mmc", "share_of_atoms": 0.667, "formation_energy_eV_per_atom": -0.504, "structure_is_from": "OQMD"}, {"formula": "Mg2PdGa3", "space_group": "P6_3/mmc", "share_of_atoms": 0.333, "formation_energy_eV_per_atom": -0.386, "structure_is_from": "Alexandria"}], "energy_above_that_mixture_meV_per_atom": 21}, "structure": {"cell": {"a": 13.689, "b": 4.288, "c": 5.52, "beta": 98.71}, "sites": [["Mg", "4i", 0.2154, 0, 0.1874], ["Mg", "4i", 0.4113, 0, 0.6237], ["Pd", "4i", 0.4053, 0, 0.1065], ["Ga", "2a", 0, 0, 0], ["Ga", "4i", 0.1454, 0, 0.6745]], "relaxed_in": "r²SCAN", "before_relaxation": {"source": "a calculated one from the Alexandria database", "space_group": "C2/m", "cell": {"a": 13.709, "b": 4.342, "c": 5.58, "beta": 99.05}, "sites": [["Mg", "4i", 0.2146, 0, 0.1853], ["Mg", "4i", 0.4113, 0, 0.6244], ["Pd", "4i", 0.4041, 0, 0.1047], ["Ga", "2a", 0, 0, 0], ["Ga", "4i", 0.1448, 0, 0.6699]]}}, "notes_on_the_results": {"notes": ["The relaxed crystal is itself among the listed phases, one from Alexandria.", "No moments survive from a start with parallel spins."]}, "run_times": {"relaxation_and_ground_state": ["The learned potential PET-MAD, first guess at the structure, which DFT may not use (9 atoms): 15 s on 4 vCPUs (AMD EPYC).", "r²SCAN single point, 3 runs (9 atoms): from 12 s (64 k-points, spin-polarised) to 17 s (200 k-points, spin-polarised, light settings) on 4 vCPUs (AMD EPYC), summing to 41 s.", "r²SCAN single point (9 atoms, 576 k-points): 10 s on 16 vCPUs (AMD EPYC).", "r²SCAN relaxation, 2 runs (9 atoms): 14 s (270 k-points, 6 steps) and 15 s (576 k-points, 4 steps) on 16 vCPUs (AMD EPYC).", "r²SCAN single point with band energies (9 atoms, 288 k-points, bands at 396 k-points): 14 s on 16 vCPUs (AMD EPYC).", "Together these used 18 vCPU-minutes."]}}